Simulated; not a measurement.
{"formula": "Pt3Sn2Sb", "space_group": "Cmcm", "property": "relaxed structure and formation energy", "method": {"name": "r²SCAN", "program": "our DFT code", "known_error": "On alloys and other crystals with few anions or none in our tests, it missed measured formation enthalpies by 0.05 eV per atom and volumes by 1.5% on average. Its competing phases and elements may have used any of our builds. Put on one zero, their energies agreed within 0.13 meV per atom in nine of ten, but about one magnetic run in fifty ended in another state."}, "notes": ["A learned potential took the relaxation's first steps, and DFT finished it. No distortion of lower symmetry was looked for, except any that an order of spins or orbitals brings, so the crystal may be unstable against one.", "The values with spin–orbit coupling rest on a further run, with no atom moved. All the others leave it out. In our tests on six compounds, our DFT code and VASP differed by 0.01 eV per atom on average in the coupling's effect on the formation energy.", "The hull is built from a list of measured and predicted phases of these elements, in the same method. Most of those were relaxed by a learned potential and then loosely by DFT, which in a few left the potential's cell as it was.", "In our tests the cohesive energies of 22 transition metals missed by 0.4 eV per atom on average, and a compound carries its elements' errors in proportion.", "The states at the Fermi level are averaged over about 0.1 eV.", "A label such as Pt1 counts that element's sites, in the structure's order.", "The formation energy is relative to fcc Pt, grey Sn and rhombohedral Sb.", "Our list of phases has no other structure of this formula, so none was compared.", "r²SCAN puts grey tin, the reference for Sn, about 0.1 eV per atom too far below white tin, the metal (against the real difference in Mehl et al., arXiv:2010.07168). So a metal's formation energy can be about 0.1 eV too high for each Sn atom, as our fit to measured intermetallics also finds, with a wide scatter. That changes its energy above the hull only where elemental Sn is a competing phase."], "structure": {"cell": {"a": 12.417, "b": 7.212, "c": 5.478}, "sites": [["Pt", "4a", 0, 0, 0], ["Pt", "8e", 0.3343, 0, 0], ["Sn", "8g", 0.1686, 0.166, 0.25], ["Sb", "4c", 0, 0.672, 0.25]], "relaxed_in": "r²SCAN", "before_relaxation": {"source": "a calculated one from the Alexandria database", "space_group": "Cmcm", "cell": {"a": 12.567, "b": 7.286, "c": 5.507}, "sites": [["Pt", "4a", 0, 0, 0], ["Pt", "8e", 0.3348, 0, 0], ["Sn", "8g", 0.1682, 0.1659, 0.25], ["Sb", "4c", 0, 0.6708, 0.25]]}}, "values": {"formation_energy_eV_per_atom": -0.552, "energy_above_hull_meV_per_atom": 1, "cohesive_energy_eV_per_atom": 4.9, "band_gap_eV": 0.0, "states_at_fermi_level_per_eV_per_atom": 0.39, "unenhanced_sommerfeld_coefficient_mJ_per_K2_per_mol_of_atoms": 0.92, "density_g_per_cm3": 12.79, "volume_Å3_per_atom": 20.44, "magnetic_order": "none", "formation_energy_with_spin_orbit_eV_per_atom": -0.516, "band_gap_with_spin_orbit_eV": 0.0, "states_at_fermi_level_with_spin_orbit_per_eV_per_atom": 0.39, "dimensions_of_bonding": 3, "is_polar": false, "nearest_neighbours_Å": {"Pt–Sb": 2.73, "Pt–Pt": 2.74, "Pt–Sn": 2.75}, "neighbours": {"Pt1": "2 Sb at 2.73 Å, 2 Pt at 2.74 Å and 4 Sn at 2.77 Å", "Pt2": "2 Pt at 2.74 Å, 4 Sn (2 at 2.75 and 2 at 2.77 Å) and 2 Sb at 2.77 Å", "Sn": "6 Pt (2 at 2.75 and 4 at 2.77 Å)", "Sb": "6 Pt (2 at 2.73 and 4 at 2.77 Å)"}, "shortest_distances_of_other_pairs_Å": {"Sn–Sn": 3.61, "Sn–Sb": 3.64, "Sb–Sb": 3.7}, "lowest_mixture_of_other_formulas": [{"formula": "Pt2SnSb", "space_group": "P-6m2", "share_of_atoms": 0.667, "formation_energy_eV_per_atom": -0.526, "structure_is_from": "OQMD"}, {"formula": "PtSn", "space_group": "P6_3/mmc", "share_of_atoms": 0.333, "formation_energy_eV_per_atom": -0.607, "structure_is_from": "the Materials Project"}], "energy_above_that_mixture_meV_per_atom": 1}, "notes_on_the_results": {"notes": ["The relaxed crystal is itself among the listed phases, one from Alexandria.", "No lower state came from starting with parallel spins."]}, "run_times": {"relaxation_and_ground_state": ["The learned potential PET-MAD, first guess at the structure, which DFT may not use (12 atoms): 15 s on 4 vCPUs (AMD EPYC).", "Our DFT code, r²SCAN single point, 2 runs (12 atoms): 14 s (175 k-points, light settings) and 17 s (48 k-points, spin-polarised) on 4 vCPUs (AMD EPYC).", "Our DFT code, r²SCAN single point, 3 runs (12 atoms): from 8 s to 10 s (both of those: 175 k-points, spin-polarised, light settings) on 16 vCPUs (AMD EPYC), summing to 27 s.", "Our DFT code, r²SCAN relaxation (12 atoms, 160 k-points, 5 steps): 15 s on 16 vCPUs (AMD EPYC).", "Our DFT code, r²SCAN single point with band energies (12 atoms, 192 k-points, bands at 166 k-points): 14 s on 16 vCPUs (AMD EPYC).", "Our DFT code, r²SCAN single point with density of states (12 atoms, 90 k-points, 720-point k-mesh for the density of states): 14 s on 16 vCPUs (AMD EPYC).", "Our DFT code, r²SCAN+SOC single point with density of states (12 atoms, 90 k-points, 720-point k-mesh for the density of states): 47 s on 16 vCPUs (AMD EPYC).", "Together these used 34 vCPU-minutes."]}}